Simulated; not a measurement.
{"formula": "Rb3HgPd2F9", "space_group": "P-3m1", "property": "magnetic ground state among collinear orders", "method": {"name": "r²SCAN", "program": "dft", "known_error": "On insulators without a U in our tests, it told rightly whether a magnet has a net moment or is an antiferromagnet in 124 of 135, missed measured ordered moments by 0.4 μB on average, and gave an order to 9 of 22 that really have none. Its competing phases and elements may have used any of our builds. Put on one zero, their energies agreed within 0.13 meV per atom in nine of ten, but about one magnetic run in fifty ended in another state."}, "notes": ["The moments are spins alone, and a site's is that within a sphere whose radius is about 0.4 of its atom's shortest bond.", "A label such as F2 counts that element's sites, in the structure's order.", "The values with spin–orbit coupling rest on a further run, with no atom moved and the spins started along c. All the others leave it out."], "caution": "Some of these results are doubtful; see the notes after them.", "structure": {"cell": {"a": 6.19, "c": 7.604}, "sites": [["Rb", "1a", 0, 0, 0], ["Rb", "2d", "1/3", "2/3", 0.3307], ["Hg", "1b", 0, 0, 0.5], ["Pd", "2d", "1/3", "2/3", 0.8422], ["F", "3e", 0.5, 0, 0], ["F", "6i", 0.1711, 0.8289, 0.6759]], "relaxed_in": "r²SCAN", "starting_structure": "a calculated one from the Alexandria database"}, "values": {"magnetic_order": "antiferromagnetic", "kind_of_order_is_decided_in_this_method": true, "net_moment_μB_per_formula_unit": 0.0, "site_moments_μB": {"Pd": [1.27, -1.27], "F2": [0.05, -0.05]}, "with_spin_orbit": {"sizes_of_spin_moments_μB": {"Pd": 1.26}}, "without_it_on_the_same_k_points": {"sizes_of_spin_moments_μB": {"Pd": 1.27}}, "list_of_orders": [{"order": "the ground state's order (spins opposed in all of the Pd–Pd pairs at 4.36 Å and all at 6.28 Å)", "energy_meV_per_magnetic_atom": -210}, {"order": "spins opposed in all of the Pd–Pd pairs at 4.36 Å and none at 6.28 Å", "energy_meV_per_magnetic_atom": -193}, {"order": "spins opposed in 2/3 of the Pd–Pd pairs at 4.36 Å and 2/3 at 6.28 Å", "energy_meV_per_magnetic_atom": -161}, {"order": "spins opposed in 2/3 of the Pd–Pd pairs at 4.36 Å and 1/3 at 6.28 Å", "energy_meV_per_magnetic_atom": -150}, {"order": "parallel spins", "energy_meV_per_magnetic_atom": 0}]}, "ground_state": {"method": "r²SCAN", "program": "dft", "energy_above_hull_meV_per_atom": 13}, "notes_on_the_results": {"notes": ["By their coarse meshes of k-points, the list's energies can be several meV off.", "Spins are opposed in all of the Pd–Pd pairs at 4.30 Å and in none at 6.19 Å. The spins form alternating (001) layers, 2.4 to 5.2 Å apart. The pairs that F bridges at over 140° are Pd–F–Pd at 4.30 Å (180°), all opposed.", "This is the lowest state found from nine collinear starts. The list's distances and energies, per Pd, are from rougher runs with fewer k-points, on the structure relaxed from parallel spins. With the two compared states relaxed and with the full k-points, this state lies 220 meV per Pd below parallel spins. The list leaves out further states, from −98 up.", "Without a U, the gap in r²SCAN of a compound with moments on an open d shell can be several times too narrow."]}}